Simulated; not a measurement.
{"formula": "Ga4Se3S", "space_group": "P6_3mc", "property": "dielectric response", "method": {"name": "r²SCAN perturbation theory for the field, and r²SCAN+rVV10 finite displacements for the vibrations, at 0 K", "program": "dft", "known_error": "In our tests against measurements, in r²SCAN, electronic permittivities of main-group and closed-shell compounds were typically 4% too high (65 crystals), and static ones under 20 were 4% off (85, mostly measured at room temperature)."}, "notes": ["The indices and the reflectance, at normal incidence, hold well below the gap and above the vibrations, and the polarisability is by Clausius and Mossotti's relation. A single permittivity is a mean over directions, and the single index and the reflectance follow from the mean electronic permittivity. The principal indices are listed lowest first, and the birefringence is their spread.", "Tensors have x along a and y in the plane of a and b, and a Born tensor is that of the atom at its site's listed position, with a row for each direction of the field. An element's sites are numbered in the structure's order.", "The listed frequencies are harmonic, at Γ and transverse, with each degenerate set given once. Stability away from Γ wasn't calculated.", "The static permittivity is for a cell that keeps its shape, so it leaves out any part from a piezoelectric strain.", "The remaining notes are on the crystal's structure and ground state.", "The gap in r²SCAN+rVV10 is typically 20 to 30% too narrow, by our tests."], "caution": "Some of these results are doubtful; see the notes after them.", "structure": {"cell": {"a": 3.712, "c": 31.907}, "sites": [["Ga", "2a", 0, 0, 0], ["Ga", "2a", 0, 0, 0.0763], ["Ga", "2b", "1/3", "2/3", 0.2467], ["Ga", "2b", "1/3", "2/3", 0.3228], ["Se", "2a", 0, 0, 0.2098], ["Se", "2a", 0, 0, 0.3597], ["Se", "2b", "1/3", "2/3", 0.9632], ["S", "2b", "1/3", "2/3", 0.108]], "relaxed_in": "r²SCAN+rVV10", "starting_structure": "a calculated one, made by putting other elements into a structure from the Materials Project or the Crystallography Open Database and relaxing it with the learned potential PET-OMat"}, "values": {"static_permittivity": 8.73, "electronic_permittivity": 6.59, "ionic_permittivity": 2.14, "refractive_index": 2.57, "principal_refractive_indices": [2.337, 2.675, 2.675], "birefringence": 0.338, "reflectance_below_the_gap": 0.193, "electronic_polarisability_Å3_per_formula_unit": 29.6, "static_permittivity_tensor": [[10.2, 0, 0], [0, 10.2, 0], [0, 0, 5.87]], "electronic_permittivity_tensor": [[7.16, 0, 0], [0, 7.16, 0], [0, 0, 5.46]], "born_charges_e": [{"site": "Ga1", "mean": 1.74, "tensor": [[2.2, 0, 0], [0, 2.2, 0], [0, 0, 0.82]]}, {"site": "Ga2", "mean": 1.93, "tensor": [[2.34, 0, 0], [0, 2.34, 0], [0, 0, 1.11]]}, {"site": "Ga3", "mean": 1.74, "tensor": [[2.18, 0, 0], [0, 2.18, 0], [0, 0, 0.87]]}, {"site": "Ga4", "mean": 1.75, "tensor": [[2.2, 0, 0], [0, 2.2, 0], [0, 0, 0.85]]}, {"site": "Se1", "mean": -1.73, "tensor": [[-2.17, 0, 0], [0, -2.17, 0], [0, 0, -0.85]]}, {"site": "Se2", "mean": -1.75, "tensor": [[-2.19, 0, 0], [0, -2.19, 0], [0, 0, -0.86]]}, {"site": "Se3", "mean": -1.74, "tensor": [[-2.18, 0, 0], [0, -2.18, 0], [0, 0, -0.84]]}, {"site": "S", "mean": -1.95, "tensor": [[-2.38, 0, 0], [0, -2.38, 0], [0, 0, -1.09]]}], "infrared_active_frequencies_cm-1": [19, 37, 58, 66, 133, 155, 213, 215, 218, 248, 271, 275, 314, 332], "permittivity_that_each_adds": [0.0, 0.0, 0.0, 0.0, 0.0, 0.0, 0.02, 0.54, 0.79, 0.08, 0.65, 0.04, 0.0, 0.02], "other_optical_frequencies_cm-1": [13, 14, 25, 27, 58, 66, 134, 155, 213, 215, 218, 253, 271, 279, 314, 334], "highest_polar_longitudinal_frequency_cm-1": 334}, "measured": ["Measured on Ga4Se3S (alloy, P-6m2): highest zone-centre phonon 324.9 cm⁻¹ (300 K, Raman scattering).", "Measured on Ga4Se3S (alloy, P-6m2): refractive index 2.78 (in the basal plane, 300 K, near-normal reflectance)."], "ground_state": {"method": "r²SCAN+rVV10", "program": "dft", "energy_above_hull_meV_per_atom": 8, "magnetic_order": "none"}, "notes_on_the_results": {"notes": ["Of the 2.14 that the ions add to the mean permittivity, 0.79 comes from the vibration at 218 cm⁻¹ (kinetic energy 53% Ga and 47% Se), 0.65 from that at 271 cm⁻¹ (70% S and 30% Ga) and 0.54 from that at 215 cm⁻¹ (53% Ga and 47% Se). The polar vibrations' mean frequency, weighted by what each adds and taken over inverse squares, is 232 cm⁻¹. That leaves out those under 215 cm⁻¹, which together add only 0.02.", "The lowest optical vibration's kinetic energy is 53% Se and 47% Ga, and the highest one's 58% Ga and 40% S.", "The lowest frequency is too near zero to tell whether the crystal would distort, since for such a vibration a real one under 20 cm⁻¹ can't be told from an imaginary one."]}, "run_times": {"this_property": ["r²SCAN+rVV10 finite-difference Γ-point phonons with their ground state (16 atoms, 64 k-points): 8 s on one H100 GPU.", "r²SCAN DFPT permittivity and Born charges with their ground state (16 atoms, 64 k-points, 200-point k-mesh for the density and further k-points of its own for the field's response): 1.8 min on 4 vCPUs (AMD EPYC 9R45).", "Together these used 7.1 vCPU-minutes and 8 s of an H100."]}}